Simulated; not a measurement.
{"formula": "C15H14F2N2O", "space_group": "P2_12_12", "property": "relaxed structure and formation energy", "method": {"name": "r²SCAN+rVV10", "program": "dft", "known_error": "On molecular and organic crystals with hydrogen in our tests, none with a Hubbard U, it put 14 formation energies 0.1 eV per atom below their measured enthalpies, and made volumes 5% too small, on average. Its competing phases and elements may have used any of our builds. Put on one zero, their energies agreed within 0.13 meV per atom in nine of ten, but about one magnetic run in fifty ended in another state."}, "notes": ["The hull is built from a list of measured and predicted phases of these elements, in the same method. Most of those were relaxed by a learned potential and then loosely by DFT, which in a few left the potential's cell as it was.", "The formation energy leaves out zero-point energy, which matters with so much hydrogen, and in our tests those of compounds rich in N–H bonds lay 0.06 to 0.19 eV per atom below their measured enthalpies.", "The cohesive energy is relative to free atoms, and not to free molecules.", "An organic compound can lie far above the hull and still keep, since its bonds change only over high barriers.", "The groups are judged by their atoms' distances, and leave out bonds to metals.", "A label such as C1 counts that element's sites, in the structure's order.", "The formation energy is relative to graphite, H₂ molecules, O₂ molecules, N₂ molecules and F₂ molecules.", "Our list of phases has no other structure of this formula, so none was compared.", "In a crystal of molecules, the gap in r²SCAN+rVV10 was typically 35 to 45% narrower than by G₀W₀ in our tests."], "caution": "Some of these results are doubtful; see the notes after them.", "values": {"formation_energy_eV_per_atom": -0.24, "energy_above_hull_meV_per_atom": 231, "cohesive_energy_eV_per_atom": 5.02, "band_gap_eV": 3.8, "gap_is_direct": false, "least_direct_gap_eV": 3.97, "density_g_per_cm3": 1.45, "volume_Å3_per_atom": 9.32, "magnetic_order": "none", "covalent_groups_of_non_metals_per_formula_unit": {"C15H14F2N2O": 1}, "dimensions_of_bonding": 0, "is_polar": false, "nearest_neighbours_Å": {"H–N": 1.02, "C–H": 1.08, "C–O": 1.25, "C–F": 1.35, "C–C": 1.38}, "neighbours": {"C1": "1 O at 1.25 Å and 2 N at 1.36 Å", "C2, C3, C6 and C7": "1 H at 1.08 to 1.09 Å and 2 C at 1.38 to 1.40 Å (C–C–C 118 to 121°)", "C4": "1 F at 1.35 Å and 2 C at 1.38 Å", "C5": "3 C (1 at 1.39, 1 at 1.40 and 1 at 1.50 Å)", "C8": "2 H at 1.09 Å (108° apart), 1 N at 1.45 Å and 1 C at 1.50 Å (N–C–C 110°)", "H1": "1 N at 1.02 Å, facing 1 O at 1.92 Å (N–H···O 152°)", "H2, H3, H4, H5, H6 and H7": "1 C at 1.08 to 1.09 Å", "O": "1 C at 1.25 Å", "N": "1 H at 1.02 Å and 2 C at 1.36 and 1.45 Å (C–N–C 122°)", "F": "1 C at 1.35 Å"}, "lowest_mixture_of_other_formulas": [{"formula": "C", "share_of_atoms": 0.412}, {"formula": "NH4F", "space_group": "P-43m", "share_of_atoms": 0.353, "formation_energy_eV_per_atom": -0.962, "structure_is_from": "our own calculations"}, {"formula": "CH4", "space_group": "I-43m", "share_of_atoms": 0.147, "formation_energy_eV_per_atom": -0.258, "structure_is_from": "the Materials Project"}, {"formula": "H2O", "space_group": "R-3", "share_of_atoms": 0.088, "formation_energy_eV_per_atom": -1.067, "structure_is_from": "the Materials Project"}], "energy_above_that_mixture_meV_per_atom": 231}, "structure": {"cell": {"a": 5.936, "b": 23.277, "c": 4.588}, "sites": [["C", "2a", 0, 0, 0.0333], ["C", "4c", 0.0677, 0.5958, 0.6452], ["C", "4c", 0.0711, 0.3018, 0.384], ["C", "4c", 0.1323, 0.6729, 0.3139], ["C", "4c", 0.1383, 0.3798, 0.7234], ["C", "4c", 0.2051, 0.6221, 0.4398], ["C", "4c", 0.2055, 0.3287, 0.5915], ["C", "4c", 0.2108, 0.9093, 0.0607], ["H", "4c", 0.1017, 0.9629, 0.4125], ["H", "4c", 0.121, 0.5557, 0.7439], ["H", "4c", 0.1255, 0.2629, 0.275], ["H", "4c", 0.0782, 0.8794, -0.0067], ["H", "4c", 0.1339, 0.8098, 0.3499], ["H", "4c", 0.1947, 0.4216, 0.1341], ["H", "4c", 0.1362, 0.1032, 0.6247], ["O", "2a", 0, 0, 0.7613], ["N", "4c", 0.1153, 0.9606, 0.1918], ["F", "4c", 0.2653, 0.6982, 0.1117]], "relaxed_in": "r²SCAN+rVV10", "before_relaxation": {"source": "a measured one from the Crystallography Open Database", "space_group": "P2_12_12", "cell": {"a": 6.173, "b": 23.957, "c": 4.629}, "sites": [["C", "2a", 0, 0, 0.1109], ["C", "4c", 0.0583, 0.594, 0.5617], ["C", "4c", 0.0806, 0.3052, 0.3646], ["C", "4c", 0.1074, 0.6729, 0.2761], ["C", "4c", 0.1337, 0.386, 0.6612], ["C", "4c", 0.1811, 0.6229, 0.3687], ["C", "4c", 0.203, 0.3355, 0.5602], ["C", "4c", 0.2369, 0.9192, 0.1255], ["H", "4c", 0.101, 0.9662, 0.457], ["H", "4c", 0.1074, 0.5596, 0.6274], ["H", "4c", 0.1276, 0.2707, 0.2969], ["H", "4c", 0.1376, 0.8946, 0.0249], ["H", "4c", 0.1653, 0.8212, 0.3762], ["H", "4c", 0.1662, 0.4355, 0.0164], ["H", "4c", 0.1879, 0.1087, 0.6976], ["O", "2a", 0, 0, 0.8436], ["N", "4c", 0.1165, 0.9629, 0.2642], ["F", "4c", 0.2272, 0.703, 0.0854]]}}, "measured": ["Measured at 298 K: a = 6.173 Å, b = 23.957 Å and c = 4.629 Å (Organometallics, 2015; COD 4085356). The relaxed volume is 7.4% smaller. In the measured cell, the relaxed fractional coordinates put the farthest atom 0.66 Å from its measured place. One C atom's 2 nearest C in the measured crystal lie at a mean of 1.34 Å, and in the relaxed one the same atoms lie at a mean of 1.38 Å. Either the calculation or the measurement may be at fault, since published coordinates are often much less sure than the cell."], "notes_on_the_results": {"notes": ["DFT reaches this structure both by itself and after a learned potential has taken the relaxation's first steps. No distortion of lower symmetry was looked for, except any that an order of spins or orbitals brings, so the crystal may be unstable against one.", "The crystal's relaxation moved far from the starting structure.", "Its volume ends 7% smaller than in the measured structure from which it began. The calculation leaves out thermal and zero-point expansion.", "The strongest bonds, judged by their lengths, form separate C₁₅H₁₄ON₂F₂ groups, and the shortest contact between those is H–O at 1.92 Å. Between atoms other than H it is O–N at 2.85 Å.", "The NH₄F in the mixture lies 11 meV per atom below a measured form, which is in space group P6_3mc (COD 2107259).", "No moments survive from a start with parallel spins.", "The band gap is indirect, from the zone-boundary point k = (0, 0, 0.5) to a point near k = (0.46, 0.01, 0). The least direct gap lies at a point near k = (0.46, 0.01, 0). Here k is in the reciprocal axes of the conventional cell."]}, "run_times": {"relaxation_and_ground_state": ["The learned potential PET-MAD, first guess at the structure, which DFT may not use (68 atoms): 41 s on 4 vCPUs (AMD EPYC).", "r²SCAN+rVV10 single point, 2 runs (68 atoms, 18 k-points, spin-polarised): 25 to 28 s each on 16 vCPUs (Intel Xeon).", "r²SCAN+rVV10 relaxation, 4 runs (68 atoms): from 14 s (18 k-points, 7 steps) to 75 s (18 k-points, 15 steps) on 16 vCPUs, summing to 2.1 min.", "r²SCAN+rVV10 single point with band energies, 5 runs (68 atoms, 18 k-points): from 12 s (bands at 8 k-points) to 44 s (bands at 49 k-points) on 16 vCPUs, summing to 1.8 min.", "Together these used 79 vCPU-minutes."]}}